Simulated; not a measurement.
{"formula": "HfRuZn4", "space_group": "F-43m", "property": "relaxed structure and formation energy", "method": {"name": "r²SCAN", "program": "dft", "known_error": "On alloys and other crystals with few anions or none in our tests, it missed measured formation enthalpies by 0.05 eV per atom and volumes by 1.5% on average. Its competing phases and elements may have used one too. Put on one zero, their energies agreed within 0.13 meV per atom in nine of ten, but about one magnetic run in fifty ended in another state."}, "notes": ["A learned potential took the relaxation's first steps, and DFT finished it. No distortion of lower symmetry was looked for, except any that an order of spins or orbitals brings, so the crystal may be unstable against one.", "The values with spin–orbit coupling rest on a further run, with no atom moved. All the others leave it out.", "The hull is built from a list of measured and predicted phases of these elements, in the same method. Most of those were relaxed by a learned potential and then loosely by DFT, which in a few left the potential's cell as it was.", "In our tests the cohesive energies of 22 transition metals missed by 0.4 eV per atom on average, and a compound carries its elements' errors in proportion.", "The formation energy is relative to hcp Hf, hcp Ru and hcp Zn.", "Our list of phases has no other structure of this formula, so none was compared.", "In an intermetallic compound, boride, carbide or silicide of a transition metal, the gap in r²SCAN can be too wide as well as too narrow."], "caution": "Some of these results are doubtful; see the notes after them.", "structure": {"cell": {"a": 6.984}, "sites": [["Hf", "4a", 0, 0, 0], ["Ru", "4c", 0.25, 0.25, 0.25], ["Zn", "16e", 0.6244, 0.6244, 0.6244]], "relaxed_in": "r²SCAN", "before_relaxation": {"source": "a calculated one from the Open Quantum Materials Database", "space_group": "F-43m", "cell": {"a": 7.035}, "sites": [["Hf", "4a", 0, 0, 0], ["Ru", "4c", 0.25, 0.25, 0.25], ["Zn", "16e", 0.6245, 0.6245, 0.6245]]}}, "values": {"formation_energy_eV_per_atom": -0.38, "energy_above_hull_meV_per_atom": 0, "cohesive_energy_eV_per_atom": 3.47, "band_gap_eV": 0.45, "gap_is_direct": true, "least_direct_gap_eV": 0.45, "density_g_per_cm3": 10.55, "volume_Å3_per_atom": 14.19, "magnetic_order": "none", "formation_energy_with_spin_orbit_eV_per_atom": -0.381, "band_gap_with_spin_orbit_eV": 0.38, "least_direct_gap_with_spin_orbit_eV": 0.38, "dimensions_of_bonding": 3, "is_polar": false, "nearest_neighbours_Å": {"Zn–Zn": 2.46, "Ru–Zn": 2.89, "Hf–Zn": 2.9}, "neighbours": {"Hf": "12 Zn at 2.90 Å and 4 Ru at 3.02 Å", "Ru": "12 Zn at 2.89 Å and 4 Hf at 3.02 Å", "Zn": "6 Zn (3 at 2.46 and 3 at 2.48 Å), 3 Ru at 2.89 Å and 3 Hf at 2.90 Å [icosahedron]"}, "lowest_mixture_of_other_formulas": [{"formula": "Hf5Zn39", "space_group": "C2/m", "share_of_atoms": 0.425, "formation_energy_eV_per_atom": -0.155, "structure_is_by_analogy": true}, {"formula": "RuZn6", "space_group": "Fm-3m", "share_of_atoms": 0.338, "formation_energy_eV_per_atom": -0.162, "structure_is_from": "OQMD"}, {"formula": "HfRu", "space_group": "Pm-3m", "share_of_atoms": 0.237, "formation_energy_eV_per_atom": -0.864, "structure_is_from": "the Materials Project"}], "energy_above_that_mixture_meV_per_atom": -55}, "notes_on_the_results": {"notes": ["With a gap as narrow as this crystal's, r²SCAN can put the wrong valley lowest, as it does in Ge.", "The relaxed crystal is itself among the listed phases, one from OQMD.", "No moments survive from a start with parallel spins.", "The band gap is direct, at W."]}, "run_times": {"relaxation_and_ground_state": ["The learned potential PET-MAD, first guess at the structure, which DFT may not use (6 atoms): 17 s on 4 vCPUs (AMD EPYC).", "r²SCAN single point, 3 runs (6 atoms): from 6 s (5×5×5 k-mesh) to 9 s (5×5×5 k-mesh, spin-polarised) on 4 vCPUs (AMD EPYC), summing to 22 s.", "r²SCAN relaxation (6 atoms, 5×5×5 k-mesh, 4 steps): 7 s on 4 vCPUs (AMD EPYC).", "r²SCAN single point with band energies, 3 runs (6 atoms, 7×7×7 k-mesh): from 6 s (bands at 24 k-points) to 11 s (bands at 69 k-points) on 4 vCPUs (AMD EPYC), summing to 25 s.", "r²SCAN+SOC single point with band energies (6 atoms, 5×5×5 k-mesh, bands at 8 k-points): 11 s on 4 vCPUs (AMD EPYC).", "Together these used 5.5 vCPU-minutes."]}}